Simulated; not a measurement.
{"formula": "GdPtSb", "space_group": "F-43m", "property": "band gap", "method": {"name": "HSE06, without phonons or spin–orbit coupling", "program": "dft", "known_error": "In our tests on nine compounds of Pd, Pt or Ir without moments, none an oxide, fluoride or chloride, HSE06 missed the measured gap by 0.3 eV on average, either way."}, "notes": ["Whether the gap is direct is judged in the zone of the magnetic cell, which is twice as large as the crystal's primitive cell and folds its bands.", "HSE06 with spin–orbit coupling isn't set up here for magnets.", "Spin–orbit coupling, which is left out, may change this gap.", "The remaining notes are on the crystal's structure and ground state.", "The ground state's two gaps alone don't show whether spin–orbit coupling has inverted the bands.", "r²SCAN can choose the wrong magnetic order, or give one to a crystal that really has none."], "caution": "The crystal's structure or ground state is in some doubt; see the notes after the results.", "structure": {"cell": {"a": 6.629}, "sites": [["Gd", "4a", 0, 0, 0], ["Pt", "4c", 0.25, 0.25, 0.25], ["Sb", "4b", 0.5, 0.5, 0.5]], "relaxed_in": "r²SCAN", "starting_structure": "a calculated one from the Materials Project"}, "values": {"band_gap_eV": 0.78, "gap_type": "direct", "least_direct_gap_eV": 0.78, "band_gap_with_spin_orbit_eV": null}, "ground_state": {"method": "r²SCAN", "program": "dft", "energy_above_hull_meV_per_atom": 0, "band_gap_eV": 0.38, "band_gap_with_spin_orbit_eV": 0.2, "magnetic_order": "antiferromagnetic"}, "notes_on_the_results": {"notes": ["The remaining notes are on the crystal's structure and ground state.", "Learned potentials relaxed some other structures of this formula and put them higher, and DFT didn't calculate them, so one may still be lower."]}, "run_times": {"this_property": ["HSE06 single point with band energies (6 atoms, 49 k-points, bands at 2 k-points, spin-polarised): 26 s on 16 vCPUs (AMD EPYC).", "PBEsol+U single point, 2 runs (6 atoms, 25 k-points, spin-polarised): 4 to 5 s each on 4 vCPUs (AMD EPYC).", "PBEsol+U search for the lowest filling of the orbitals (6 atoms, 25 k-points, spin-polarised, light settings): 2 s on 4 vCPUs (AMD EPYC).", "HSE06 single point with band energies (6 atoms, 49 k-points, bands at 2 k-points, spin-polarised): 64 s on 16 vCPUs (AMD EPYC).", "Together these used 25 vCPU-minutes."]}}